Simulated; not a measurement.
{"formula": "LiNbO3", "space_group": "R3c", "property": "phonon spectrum", "method": {"name": "harmonic phonons by finite displacements in r²SCAN", "program": "The DFT code for the forces and phonopy 4.13 for the interpolation, with our own scripts for the force constants and sums", "known_error": "In our tests of r²SCAN on insulators without moments, the highest optical frequency at Γ, without any longitudinal shift, was typically 1.3% from the measured one (91 crystals) and the entropy at 298 K 1.2% (62), with nine in ten within about 6 and 4%, but one soft polar mode was 30% too low."}, "notes": ["The force constants are from frozen waves at 4 distinct wavevectors, on a superlattice that is at least 10 Å across.", "The LO–TO splitting is from Born charges and ε∞ found by perturbation theory with r²SCAN.", "The sums over the modes are given whether or not the crystal survives to each temperature, and leave out anharmonicity and thermal expansion.", "An instability between the calculated wavevectors could be missed, as could a weak one to a uniform strain.", "The Debye temperature is that of a Debye spectrum with the same mean frequency, and can lie far from the usual one, which rests on the sound waves.", "Wavevectors q are in the reciprocal axes of the conventional cell.", "The remaining notes are on the crystal's structure and ground state.", "In a wide-gap oxide of Ti, V, Nb, Ta, Mo or W, the gap in r²SCAN is typically 0 to 15% below the measured edge of absorption, by our tests."], "caution": "Some of these results are doubtful; see the notes after them.", "values": {"has_imaginary_modes": false, "highest_frequency_cm-1": 889, "optical_frequencies_at_gamma_cm-1": [156, 156, 219, 230, 230, 252, 267, 267, 277, 304, 317, 317, 344, 358, 358, 370, 370, 403, 429, 429, 456, 579, 579, 629, 669, 669, 889], "frequencies_at_zone_boundary_cm-1": {"q = (0, 1/2, 1)": [104, 112, 122, 167, 183, 215, 219, 257, 264, 268, 282, 292, 294, 312, 328, 334, 360, 366, 372, 390, 414, 429, 445, 506, 569, 572, 596, 699, 854, 869], "q = (1/2, 0, 1/2)": [134, 134, 153, 153, 186, 186, 233, 233, 248, 248, 296, 296, 320, 320, 344, 344, 367, 367, 375, 375, 396, 396, 444, 444, 627, 627, 665, 665, 869, 869], "q = (0, 0, 3/2)": [137, 137, 137, 137, 194, 194, 244, 244, 244, 244, 272, 272, 345, 345, 359, 359, 359, 359, 391, 391, 391, 391, 463, 463, 624, 624, 624, 624, 871, 871]}, "dispersion_cm-1": {"(ζ, 0, 0)": {"ζ = 0": [0, 0, 0, 156, 199, 219, 230, 231, 252, 267, 277, 295, 304, 317, 344, 345, 358, 367, 370, 403, 419, 429, 454, 456, 579, 629, 665, 669, 864, 889], "ζ = 3/4*": [99, 123, 163, 164, 174, 192, 231, 237, 250, 265, 276, 293, 320, 327, 332, 354, 363, 367, 371, 382, 411, 415, 456, 463, 579, 630, 631, 666, 864, 872], "ζ = 3/2": [104, 112, 122, 167, 183, 215, 219, 257, 264, 268, 282, 292, 294, 312, 328, 334, 360, 366, 372, 390, 414, 429, 445, 506, 569, 572, 596, 699, 854, 869]}, "(ζ, ζ, 0)": {"ζ = 0": [0, 0, 0, 156, 199, 219, 230, 231, 252, 267, 277, 295, 304, 317, 344, 345, 358, 367, 370, 403, 419, 429, 454, 456, 579, 629, 665, 669, 864, 889], "ζ = 1/3*": [120, 130, 143, 161, 179, 192, 237, 240, 259, 265, 282, 293, 302, 313, 332, 350, 356, 373, 376, 386, 401, 413, 446, 456, 578, 623, 637, 679, 862, 869], "ζ = 1/2": [104, 112, 122, 167, 183, 215, 219, 257, 264, 268, 282, 292, 294, 312, 328, 334, 360, 366, 372, 390, 414, 429, 445, 506, 569, 572, 596, 699, 854, 869]}, "(0, 0, ζ)": {"ζ = 0": [0, 0, 0, 156, 156, 219, 230, 230, 267, 267, 277, 304, 317, 317, 342, 358, 358, 370, 370, 403, 421, 429, 429, 456, 579, 579, 669, 669, 855, 889], "ζ = 3/4*": [66, 66, 134, 163, 163, 208, 233, 233, 264, 264, 267, 294, 331, 331, 336, 362, 362, 370, 370, 377, 420, 420, 439, 467, 587, 587, 660, 660, 859, 884], "ζ = 3/2": [137, 137, 137, 137, 194, 194, 244, 244, 244, 244, 272, 272, 345, 345, 359, 359, 359, 359, 391, 391, 391, 391, 463, 463, 624, 624, 624, 624, 871, 871]}}, "density_of_states": {"bin_width_cm-1": 50, "percent_of_modes": [0, 2, 8, 10, 8, 13, 12, 15, 9, 4, 0, 4, 5, 4, 0, 0, 0, 7]}, "mean_frequency_cm-1": 375, "mean_frequency_by_element_cm-1": {"Li": 331, "Nb": 250, "O": 431}, "debye_temperature_of_the_mean_frequency_K": 719, "widest_gap_cm-1": 155, "branch_groups": [{"branches": 24, "range_cm-1": [0, 506], "kinetic_energy_percent": {"O": 53, "Li": 25, "Nb": 23}}, {"branches": 4, "range_cm-1": [569, 699], "kinetic_energy_percent": {"O": 88, "Nb": 11}}, {"branches": 2, "range_cm-1": [854, 889], "kinetic_energy_percent": {"O": 92}}], "zero_point_energy_meV_per_atom": 69.7, "vibrational_free_energy_meV_per_atom": {"50 K": 70, "100 K": 69, "200 K": 62, "298 K": 47, "600 K": -32, "1000 K": -192}, "vibrational_entropy_J_per_K_mol_atoms": {"50 K": 0.6, "100 K": 3.2, "200 K": 10.5, "298 K": 17.3, "600 K": 32.1, "1000 K": 44.2}, "isochoric_heat_capacity_J_per_K_mol_atoms": {"50 K": 1.6, "100 K": 6.6, "200 K": 14.7, "298 K": 18.8, "600 K": 23.0, "1000 K": 24.2}, "isochoric_specific_heat_at_298_K_J_per_g_K": 0.637, "mean_on_site_force_constant_N_per_m": {"Li": 48, "Nb": 511, "O": 216}, "rms_displacement_along_one_axis_at_298_K_Å": null, "rms_displacement_along_one_axis_at_0_K_Å": null, "rms_displacement_by_axis_at_298_K_Å": null}, "measured": ["Measured: Debye temperature 503 K.", "Measured: Debye temperature 583 K (4 to 10 K, calorimetric, niobium-rich crystal, heat capacity).", "Measured: Debye temperature 560 K (calorimetric, approximate; same value from elastic constants).", "Measured: heat capacity 96 J/(mol K), or 19.2 J/(K·mol of atoms).", "Measured: heat capacity 90 J/(mol K).", "Measured: heat capacity 96 J/(mol K).", "Measured on LiNbO3 (R-3): highest zone-centre phonon 738 cm⁻¹ (powder, Raman scattering).", "Measured: standard entropy 85.4 J/(mol K) (hexagonal, 298 K)."], "structure": {"cell": {"a": 5.138, "c": 13.885}, "sites": [["Li", "6a", 0, 0, 0], ["Nb", "6a", 0, 0, 0.218], ["O", "18b", 0.0448, 0.3436, 0.281]], "relaxed_in": "r²SCAN", "starting_structure": "a measured one from the Crystallography Open Database"}, "ground_state": {"method": "r²SCAN", "program": "dft", "energy_above_hull_meV_per_atom": 0, "magnetic_order": "none"}, "notes_on_the_results": {"notes": ["No mode is imaginary at the wavevectors that were calculated. Between them the interpolation dips to 9i cm⁻¹ in a few modes, which is probably its own error.", "The optical frequencies at Γ are without the shift of the longitudinal modes, which takes none above the highest.", "The zone's boundary is listed only where a wave doubles the cell. The softest mode there has 79% of its kinetic energy on Nb and 19% on O.", "The displacements are unsettled and may be far off, and the sums at 50 to 200 K are less sure than the rest, since they rest on the longest waves, which the interpolation makes too soft.", "The dispersion's lines are in the reciprocal axes of the conventional cell, and run from Γ up to the wave that doubles the primitive cell. A point with * is interpolated, which is least sure for the lowest branches, and can make a real mode imaginary. At ζ = 0 the longitudinal modes have their shift for that direction. Here the interpolation may well make the lowest modes too soft."]}, "run_times": {"this_property": ["r²SCAN single point, 46 runs: from 10 s (10 atoms, 128 k-points) to 58 s (20 atoms, 64 k-points) on 4 vCPUs, summing to 29 min.", "r²SCAN DFPT permittivity and Born charges with their ground state (10 atoms, 108 k-points, 144-point k-mesh for the field's response in a reduced basis): 91 s on 4 vCPUs (AMD EPYC).", "phonopy, phonon spectrum and thermal properties from given force constants (10 atoms): 3 s on 4 vCPUs (AMD EPYC).", "phonopy, phonon density of states from given force constants (10 atoms): 2 s on 4 vCPUs (AMD EPYC).", "phonopy, phonon dispersion from given force constants (10 atoms): 1 s on 4 vCPUs (AMD EPYC).", "Together these used 2.0 vCPU-hours."]}}